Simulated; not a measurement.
{"material": "Cu/Re", "family": "boundaries between two metals", "design": {"metal": "Cu", "partner": "Re"}, "subject": "The boundary between the closest-packed planes of two metals", "method": "The DFT code: r²SCAN with PAW at 420 eV and Gaussian smearing of 0.2 eV, extrapolated to none, with Fe, Co and Ni ferromagnetic. A periodic stack has five closest-packed layers of each metal, in the smallest cell of any rotation that matches within 3%, or else 5%. The learned potential PET-OMat picks the best of 16 translations and sets the stack's period, and DFT then relaxes the atoms. Co is fcc. The clean faces are slabs of eight layers.", "check_against_measurements": {"summary": "Seven pairs were compared with values from hot multilayers and particles: Ag/Ni (0.76 J/m² for epitaxial layers, Josell 1993, or 0.44, Lewis 2000, while ours is turned by 30°), Ag/Co and Ag/Fe (An 2002 and 2003), Al/Pb (Shi 2002), Cu/Co (Watanabe 2008), Cu/Fe (0.52 to 3.3, Monzen 2002 and others) and Cu/Mo (only the geometric mean of an estimate of 0.5 to 2.0, Yeom 2024). The change between two pairs was 0.19 J/m² off, against 0.51 for predicting no change, but for the two pairs that were measured lowest, ours were 4.0 and 2.1 times the values for the same planes. No pair with Au or an hcp metal was checked, and nor was the work of separation.", "properties": {"energy of the boundary between the two metals": {"bar": "missed, with an error of 0.58 in the logarithm of the ratio between two pairs, against a bar of 0.45 and 1.07 for predicting no change, though it met an easier bar of 0.30 J/m² in their difference", "least_change_taken_as_resolved": "0.3 J/m²"}}}, "limits": "The boundary is abrupt, clean and at 0 K, and whether the two metals would mix or react there isn't tested. Its rotation is the one that gives a small cell, which needn't be the lowest in energy, and a real film may choose another. The result is the mean of the stack's two boundaries.", "values": [{"property": "energy of the boundary between the two metals", "value": 1.155, "unit": "J/m²"}, {"property": "work of separation", "value": 3.167, "unit": "J/m²"}], "report": "Cu is fcc, with neighbours 2.529 Å apart in its (111) plane, whose clean face costs 1.57 J/m².\nRe is hcp, with neighbours 2.758 Å apart in its (0001) plane, whose clean face costs 2.76 J/m².\nThe joint's cell sets 16 Cu against 13 Re in each of five layers. To fit, their closest-packed rows are turned 14° apart, and they share a mismatch of 1.7%. The learned potential PET-OMat found and first relaxed its structure, and r²SCAN in the DFT code relaxed its atoms further if its forces asked for that. The stack's period is the potential's, and DFT's stress corrects the energy for it.\nAt 0 K the boundary costs 1.15 J/m² over the equally strained crystals. Parting it into the two unstrained, clean faces takes 3.17 J/m².", "cells": [{"cell": "periodic stack of the two metals", "k_mesh": [4, 4, 2], "energy_eV": -1237738.385966374, "stress_GPa": [[3.162, 0.1041, -0.0475], [0.1041, 3.0913, 0.0287], [-0.0475, 0.0287, -0.6573]], "total_site_moment_bohr_magnetons": 0.0, "start_made_by": "relaxation in the learned potential PET-OMat", "start_angstrom": {"symbols": ["Cu", "Cu", "Cu", "Cu", "Cu", "Cu", "Cu", "Cu", "Cu", "Cu", "Cu", "Cu", "Cu", "Cu", "Cu", "Cu", "Cu", "Cu", "Cu", "Cu", "Cu", "Cu", "Cu", "Cu", "Cu", "Cu", "Cu", "Cu", "Cu", "Cu", "Cu", "Cu", "Cu", "Cu", "Cu", "Cu", "Cu", "Cu", "Cu", "Cu", "Cu", "Cu", "Cu", "Cu", "Cu", "Cu", "Cu", "Cu", "Cu", "Cu", "Cu", "Cu", "Cu", "Cu", "Cu", "Cu", "Cu", "Cu", "Cu", "Cu", "Cu", "Cu", "Cu", "Cu", "Cu", "Cu", "Cu", "Cu", "Cu", "Cu", "Cu", "Cu", "Cu", "Cu", "Cu", "Cu", "Cu", "Cu", "Cu", "Cu", "Re", "Re", "Re", "Re", "Re", "Re", "Re", "Re", "Re", "Re", "Re", "Re", "Re", "Re", "Re", "Re", "Re", "Re", "Re", "Re", "Re", "Re", "Re", "Re", "Re", "Re", "Re", "Re", "Re", "Re", "Re", "Re", "Re", "Re", "Re", "Re", "Re", "Re", "Re", "Re", "Re", "Re", "Re", "Re", "Re", "Re", "Re", "Re", "Re", "Re", "Re", "Re", "Re", "Re", "Re", "Re", "Re", "Re", "Re", "Re", "Re", "Re", "Re", "Re", "Re"], "cell": [[10.029873, 0.0, 0.0], [5.014937, 8.686125, 0.0], [-0.065383, 0.301316, 21.678641]], "positions": [[11.6258, 6.682564, -0.094581], [10.270069, 5.984876, 2.059437], [8.980746, 5.272608, 4.186903], [11.495354, 6.717945, 6.196114], [10.302657, 6.102007, 8.351364], [10.440693, 4.485649, 0.08301], [9.02295, 3.853087, 2.157424], [7.749004, 3.06724, 4.182549], [10.20455, 4.556721, 6.272988], [8.936465, 3.7718, 8.40596], [8.941497, 2.514439, 0.120762], [7.721687, 1.6412, 2.095384], [6.496243, 0.874449, 4.146483], [9.003771, 2.34272, 6.297679], [7.794184, 1.568482, 8.396743], [7.655776, 0.341817, -0.079127], [6.477139, -0.551768, 1.99596], [5.223921, -1.262309, 4.126656], [7.792165, 0.149805, 6.258518], [6.577413, -0.470847, 8.348431], [9.166903, 6.686883, -0.09967], [7.758054, 6.033558, 2.040946], [6.497548, 5.253158, 4.102814], [8.980484, 6.707013, 6.266141], [7.759147, 5.839579, 8.342618], [7.877916, 4.673289, -0.014557], [6.535723, 3.830732, 2.029683], [5.266458, 3.044775, 4.091852], [7.705862, 4.486957, 6.256006], [6.355851, 3.630723, 8.318595], [6.454814, 2.488868, -0.079818], [5.256126, 1.612837, 1.990974], [4.005098, 0.895541, 4.129105], [6.493611, 2.28399, 6.24564], [5.094964, 1.603282, 8.350017], [5.233175, 0.187468, -0.158244], [3.988668, -0.532247, 1.988872], [2.73363, -1.237848, 4.121348], [5.24422, 0.160927, 6.259684], [3.995151, -0.552457, 8.39835], [6.45778, 6.721242, -0.092747], [5.239601, 5.976962, 2.00476], [3.990029, 5.237475, 4.068619], [6.519543, 6.689075, 6.176443], [5.303936, 5.816489, 8.148746], [5.284846, 4.550877, -0.09732], [4.034542, 3.756873, 2.018663], [2.755057, 3.066516, 4.148105], [5.226441, 4.467136, 6.122094], [3.818443, 3.839827, 8.177509], [3.903009, 2.214198, -0.092351], [2.740506, 1.593945, 2.069148], [1.491001, 0.918839, 4.174427], [3.981347, 2.334799, 6.203583], [2.642922, 1.669178, 8.356099], [2.652135, 0.073259, -0.09451], [1.439543, -0.519657, 2.022702], [0.232301, -1.252521, 4.09351], [2.753942, 0.195862, 6.261151], [1.590623, -0.669784, 8.338807], [3.967462, 6.658499, -0.095139], [2.730966, 5.922169, 2.007767], [1.455412, 5.248468, 4.127045], [4.036098, 6.703039, 6.126219], [2.835829, 6.121212, 8.176879], [2.807983, 4.344182, -0.040118], [1.51225, 3.747944, 2.127148], [0.221419, 3.080857, 4.218081], [2.698164, 4.567812, 6.147958], [1.406264, 3.995715, 8.346665], [1.369201, 2.19194, 0.08956], [0.174413, 1.618589, 2.153618], [-1.036237, 0.89122, 4.192168], [1.481101, 2.402449, 6.2772], [0.263268, 1.677194, 8.404001], [0.020888, 0.200151, -0.017878], [-1.088893, -0.558935, 2.041638], [-2.29705, -1.283868, 4.104221], [0.283151, 0.199908, 6.250936], [-0.804651, -0.578526, 8.325386], [22.903869, 15.710382, 10.625247], [21.729992, 14.566757, 12.722297], [22.899668, 15.670201, 14.975128], [21.742769, 14.540458, 17.215898], [22.86534, 15.671153, 19.334821], [22.177091, 13.053394, 10.622308], [20.986744, 11.892394, 12.732694], [22.137879, 13.001461, 14.978454], [20.969533, 11.870931, 17.208597], [22.096922, 12.951791, 19.340294], [21.380134, 10.340335, 10.621497], [20.211157, 9.208807, 12.746201], [21.366764, 10.328355, 14.977904], [20.201992, 9.205785, 17.188665], [21.365218, 10.283723, 19.317561], [20.171034, 15.060438, 10.604776], [19.045836, 13.886073, 12.694774], [20.199833, 15.000956, 14.969945], [19.033373, 13.889948, 17.215856], [20.198647, 14.996786, 19.326151], [19.497523, 12.316504, 10.607632], [18.289466, 11.220464, 12.727759], [19.438647, 12.335592, 14.969924], [18.272634, 11.22218, 17.21774], [19.442883, 12.352783, 19.33789], [18.68773, 9.639537, 10.627674], [17.493432, 8.548798, 12.746029], [18.660443, 9.661839, 14.975499], [17.509821, 8.54123, 17.204706], [18.683736, 9.678025, 19.311976], [17.470475, 14.270612, 10.607579], [16.344242, 13.203632, 12.736798], [17.503542, 14.325392, 14.972926], [16.32609, 13.22673, 17.241081], [17.471608, 14.372367, 19.336044], [16.753918, 11.598978, 10.627032], [15.572931, 10.548256, 12.755645], [16.736994, 11.659946, 14.983384], [15.588521, 10.553293, 17.247761], [16.772292, 11.726228, 19.345953], [15.929159, 9.000535, 10.619692], [14.787034, 7.878115, 12.729339], [15.955808, 8.987887, 14.982015], [14.812022, 7.876679, 17.216851], [16.010304, 8.989776, 19.337462], [14.80997, 13.64222, 10.621586], [13.641548, 12.549782, 12.754069], [14.805371, 13.658603, 14.985931], [13.639787, 12.528037, 17.247876], [14.715726, 13.674578, 19.344444], [14.029028, 10.99498, 10.645398], [12.874734, 9.874732, 12.752802], [14.03619, 10.990227, 14.987454], [12.880981, 9.8684, 17.222215], [14.053379, 10.917486, 19.35114], [13.184778, 8.326294, 10.622822], [12.097799, 7.183362, 12.724732], [13.25574, 8.312302, 14.974685], [12.095322, 7.207366, 17.20535], [13.273205, 8.281778, 19.339529], [10.526569, 7.63446, 10.627773], [9.394229, 6.526581, 12.745819], [10.556438, 7.644612, 14.975094], [9.39005, 6.529328, 17.214411], [10.523187, 7.65427, 19.312297]]}, "relaxed_by_dft_angstrom": {"symbols": ["Cu", "Cu", "Cu", "Cu", "Cu", "Cu", "Cu", "Cu", "Cu", "Cu", "Cu", "Cu", "Cu", "Cu", "Cu", "Cu", "Cu", "Cu", "Cu", "Cu", "Cu", "Cu", "Cu", "Cu", "Cu", "Cu", "Cu", "Cu", "Cu", "Cu", "Cu", "Cu", "Cu", "Cu", "Cu", "Cu", "Cu", "Cu", "Cu", "Cu", "Cu", "Cu", "Cu", "Cu", "Cu", "Cu", "Cu", "Cu", "Cu", "Cu", "Cu", "Cu", "Cu", "Cu", "Cu", "Cu", "Cu", "Cu", "Cu", "Cu", "Cu", "Cu", "Cu", "Cu", "Cu", "Cu", "Cu", "Cu", "Cu", "Cu", "Cu", "Cu", "Cu", "Cu", "Cu", "Cu", "Cu", "Cu", "Cu", "Cu", "Re", "Re", "Re", "Re", "Re", "Re", "Re", "Re", "Re", "Re", "Re", "Re", "Re", "Re", "Re", "Re", "Re", "Re", "Re", "Re", "Re", "Re", "Re", "Re", "Re", "Re", "Re", "Re", "Re", "Re", "Re", "Re", "Re", "Re", "Re", "Re", "Re", "Re", "Re", "Re", "Re", "Re", "Re", "Re", "Re", "Re", "Re", "Re", "Re", "Re", "Re", "Re", "Re", "Re", "Re", "Re", "Re", "Re", "Re", "Re", "Re", "Re", "Re", "Re", "Re"], "cell": [[10.029873, 0.0, 0.0], [5.014937, 8.686125, 0.0], [-0.065383, 0.301316, 21.678641]], "positions": [[11.626284, 6.678553, -0.071769], [10.267903, 5.979369, 2.062138], [8.977274, 5.273039, 4.182816], [11.494724, 6.723725, 6.184578], [10.302575, 6.106935, 8.315654], [10.457994, 4.47727, 0.086243], [9.025094, 3.851762, 2.162497], [7.75164, 3.063457, 4.180964], [10.200215, 4.559791, 6.263203], [8.935701, 3.77341, 8.38565], [8.934994, 2.518271, 0.13488], [7.723107, 1.63755, 2.104768], [6.499599, 0.869926, 4.145412], [9.005827, 2.344327, 6.28867], [7.79375, 1.576615, 8.372203], [7.650539, 0.334802, -0.045396], [6.473327, -0.55889, 2.007151], [5.221014, -1.263696, 4.120553], [7.798197, 0.152132, 6.249628], [6.572002, -0.453796, 8.312551], [9.168507, 6.687456, -0.070214], [7.756651, 6.034991, 2.054376], [6.497638, 5.250899, 4.105579], [8.97854, 6.709581, 6.244887], [7.762815, 5.838509, 8.304004], [7.885583, 4.67986, 0.007531], [6.541579, 3.828449, 2.041062], [5.270998, 3.041027, 4.095499], [7.704139, 4.481747, 6.245995], [6.352543, 3.630693, 8.307242], [6.455681, 2.485842, -0.057769], [5.261951, 1.607924, 2.001742], [4.007152, 0.898084, 4.125509], [6.494338, 2.281846, 6.237154], [5.08705, 1.610085, 8.312998], [5.234259, 0.183876, -0.142629], [3.987335, -0.529782, 1.997081], [2.732276, -1.233085, 4.117799], [5.244029, 0.16266, 6.237433], [3.995211, -0.548768, 8.353434], [6.455599, 6.722348, -0.052327], [5.238545, 5.975201, 2.026788], [3.988665, 5.236233, 4.078607], [6.522528, 6.686801, 6.163076], [5.305509, 5.814772, 8.130835], [5.294902, 4.549835, -0.058903], [4.040129, 3.754293, 2.036488], [2.755691, 3.069778, 4.149061], [5.226047, 4.464633, 6.117725], [3.804807, 3.849419, 8.169249], [3.909748, 2.208436, -0.057487], [2.740968, 1.594878, 2.076418], [1.492428, 0.924532, 4.170425], [3.976839, 2.340237, 6.193378], [2.636638, 1.668135, 8.316545], [2.656309, 0.066332, -0.075909], [1.437139, -0.515931, 2.032133], [0.233479, -1.250379, 4.097446], [2.756374, 0.200262, 6.240531], [1.593942, -0.671737, 8.303458], [3.965418, 6.648712, -0.056002], [2.728857, 5.914755, 2.021769], [1.450477, 5.247681, 4.125884], [4.038319, 6.708272, 6.122784], [2.833882, 6.141899, 8.16732], [2.822263, 4.333064, -0.015692], [1.513945, 3.744126, 2.129839], [0.221078, 3.082712, 4.212573], [2.691315, 4.573168, 6.146879], [1.397776, 3.998006, 8.334592], [1.36603, 2.169118, 0.096956], [0.172664, 1.615965, 2.158464], [-1.033046, 0.889979, 4.19216], [1.476676, 2.409545, 6.266566], [0.261451, 1.679519, 8.385318], [0.007556, 0.190293, 0.004484], [-1.092592, -0.56425, 2.057956], [-2.298405, -1.287542, 4.107927], [0.288834, 0.203957, 6.243016], [-0.798622, -0.567263, 8.313277], [22.906131, 15.715679, 10.579083], [21.726127, 14.565883, 12.724736], [22.895216, 15.667549, 14.972282], [21.746009, 14.543821, 17.228683], [22.85242, 15.676791, 19.377149], [22.189528, 13.076715, 10.597598], [20.983045, 11.888113, 12.734015], [22.12941, 13.001264, 14.978512], [20.967534, 11.878641, 17.218248], [22.087196, 12.944398, 19.378741], [21.377602, 10.346278, 10.580741], [20.211696, 9.208307, 12.728659], [21.361222, 10.322952, 14.979497], [20.20019, 9.210551, 17.198858], [21.385248, 10.273013, 19.340219], [20.155532, 15.072249, 10.569692], [19.048237, 13.887088, 12.708356], [20.197007, 15.000699, 14.977911], [19.03159, 13.891455, 17.235129], [20.200028, 14.999032, 19.371172], [19.5218, 12.317576, 10.579655], [18.292928, 11.224429, 12.728074], [19.432368, 12.334336, 14.970016], [18.266251, 11.222817, 17.22224], [19.454217, 12.361519, 19.382516], [18.692507, 9.634741, 10.57933], [17.49575, 8.549286, 12.73066], [18.659134, 9.657371, 14.973728], [17.507001, 8.539498, 17.214778], [18.688106, 9.700745, 19.335919], [17.472784, 14.238778, 10.577528], [16.345377, 13.213074, 12.733242], [17.502063, 14.32763, 14.973183], [16.325774, 13.225949, 17.234026], [17.470374, 14.381309, 19.374612], [16.768125, 11.574292, 10.599722], [15.578796, 10.549045, 12.744496], [16.733911, 11.660619, 14.983513], [15.584757, 10.558123, 17.240742], [16.780333, 11.756903, 19.376807], [15.918315, 8.989112, 10.585431], [14.794328, 7.872761, 12.73039], [15.95808, 8.984443, 14.981463], [14.810635, 7.884444, 17.228705], [16.024414, 8.990854, 19.375443], [14.821882, 13.637805, 10.58894], [13.639082, 12.549067, 12.744394], [14.797436, 13.659617, 14.985678], [13.643089, 12.532182, 17.239236], [14.687387, 13.672102, 19.370513], [14.026131, 10.992696, 10.630699], [12.875487, 9.871153, 12.744642], [14.034323, 10.988314, 14.987192], [12.881845, 9.879243, 17.224452], [14.076308, 10.898314, 19.383862], [13.156931, 8.321036, 10.595148], [12.100864, 7.180608, 12.7275], [13.255935, 8.311235, 14.974545], [12.099886, 7.211874, 17.217305], [13.279154, 8.268376, 19.383762], [10.521583, 7.62506, 10.578672], [9.394335, 6.529573, 12.730426], [10.553965, 7.643641, 14.973281], [9.396095, 6.531191, 17.215797], [10.508137, 7.645571, 19.334436]]}}], "run_times": ["r²SCAN equation of state in the DFT code (1 atoms): 16 s on 16 vCPUs (Intel Xeon).", "r²SCAN lattice constants in the DFT code (2 atoms): 31 s on 16 vCPUs (Intel Xeon).", "search for the joint's structure with the learned potential PET-OMat (145 atoms): 68 s on 16 vCPUs (Intel Xeon).", "r²SCAN relaxation (145 atoms): 973 s on 60 vCPUs (AMD EPYC).", "r²SCAN energy of the strained crystal, 4 runs (1 atoms): 6 to 12 s each on 16 vCPUs (AMD EPYC, Intel Xeon).", "r²SCAN relaxation, 2 runs (8 atoms): 19 to 26 s each on 16 vCPUs (AMD EPYC, Intel Xeon)."]}